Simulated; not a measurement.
{"formula": "SrCrThN4", "space_group": "P2_1/m", "property": "band gap", "method": {"name": "HSE06, without phonons or spin–orbit coupling, but for the values that name the coupling", "program": "dft", "known_error": "In our tests on eight compounds of Cr, Fe, Co or Ni without moments, HSE06's gap was always wider than the measured one, by 0.5 to 2.3 eV, about as much as it lay above plain r²SCAN's."}, "notes": ["HSE06's band edges were sought on its k-mesh, at points where the ground state's bands lie at or near their edges, and where its own levels pointed to a narrower gap. So a place that symmetry doesn't fix is usually taken from those bands, and is only rough.", "The change that spin–orbit coupling makes to the gap is from HSE06 made self-consistent with it.", "Coordinates of k are in the reciprocal axes of the conventional cell."], "structure": {"cell": {"a": 5.868, "b": 5.501, "c": 7.142, "beta": 106.24}, "sites": [["Sr", "2e", 0.2144, 0.25, 0.4254], ["Cr", "2e", 0.7271, 0.25, 0.8091], ["Th", "2e", 0.2671, 0.25, 0.9419], ["N", "2e", 0.9038, 0.25, 0.0458], ["N", "2e", 0.9233, 0.25, 0.6664], ["N", "4f", 0.4603, 0.5056, 0.219]], "relaxed_in": "r²SCAN", "starting_structure": "a calculated one from the Alexandria database"}, "values": {"band_gap_eV": 2.71, "gap_type": "indirect", "valence_top_at": "near k = (0.14, 0.37, −0.15)", "conduction_bottom_at": "near k = (0.3, 0, −0.05)", "least_direct_gap_eV": 2.94, "least_direct_gap_at": "near k = (0.3, 0.02, −0.04)", "band_gap_with_spin_orbit_eV": 2.69, "least_direct_gap_with_spin_orbit_eV": 2.92}, "ground_state": {"method": "r²SCAN", "program": "dft", "energy_above_hull_meV_per_atom": 41, "band_gap_eV": 1.96, "band_gap_with_spin_orbit_eV": 1.95, "magnetic_order": "none"}, "run_times": {"this_property": ["HSE06 single point with band energies, 2 runs (14 atoms): 13 s (3×3×3 k-mesh, bands at 3 k-points) and 15 s (40 k-points, bands at 8 k-points) on 16 vCPUs (Intel Xeon).", "HSE06+SOC single point with band energies (14 atoms, 3×3×3 k-mesh, bands at 3 k-points): 2.2 min on 16 vCPUs (Intel Xeon).", "Together these used 43 vCPU-minutes."]}}